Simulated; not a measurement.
{"formula": "Ba3LaYS6", "space_group": "R-3c", "property": "band gap under pressure", "method": {"name": "r²SCAN+rVV10, from cells of slightly less and more volume with the shape and atoms relaxed, at 0 K", "program": "dft", "known_error": "In our tests of r²SCAN on nine mostly stiff crystals without moments, the gap's dE/d ln V was on average 1.0 eV from the measured one and its dE/dP 7 meV per GPa, though a soft crystal's error per GPa can be many times that."}, "notes": ["The remaining notes are on the crystal's structure and ground state.", "The gap in r²SCAN+rVV10 is typically 20 to 30% too narrow, by our tests."], "structure": {"cell": {"a": 12.216, "c": 14.467}, "sites": [["Ba", "18e", 0.3756, 0, 0.25], ["La", "6a", 0, 0, 0.25], ["Y", "6b", 0, 0, 0], ["S", "36f", 0.0242, 0.1864, 0.3855]], "relaxed_in": "r²SCAN+rVV10", "starting_structure": "a guess, made by putting other elements into another crystal's structure, and relaxing or resizing it with learned potentials"}, "values": {"gap_slope_with_pressure_meV_per_GPa": -30.6, "gap_slope_with_log_volume_eV": 1.53, "least_direct_gap_slope_with_log_volume_eV": 1.25, "hydrostatic_bulk_modulus_GPa": 50.1}, "ground_state": {"method": "r²SCAN+rVV10", "program": "dft", "energy_above_hull_meV_per_atom": 0, "band_gap_eV": 2.56, "magnetic_order": "none"}, "notes_on_the_results": {"notes": ["With 2% less and more volume (steps of 0.02 in ln V), and the shape and atoms relaxed, the pressure changes by +1.05 and −0.96 GPa, which is a bulk modulus of 50.1 GPa. Each 1% of volume changes a by 0.38% and c by 0.25%.", "The r²SCAN+rVV10 gap changes by −32 meV when squeezed and by +29 meV when stretched, so dE/d ln V is 1.53 eV and dE/dP is −30.6 meV per GPa.", "The least direct gap changes by −26 meV when squeezed and by +24 meV when stretched, so its dE/d ln V is 1.25 eV and its dE/dP is −25.0 meV per GPa."]}, "run_times": {"this_property": ["r²SCAN+rVV10 relaxation in a fixed cell, 5 runs (22 atoms, 80 k-points): from 12 s (1 step) to 24 s (3 steps) on 16 vCPUs (AMD EPYC), summing to 86 s.", "r²SCAN+rVV10 single point with band energies, 3 runs (22 atoms, 3×3×3 k-mesh, bands at 10 k-points): 9 to 12 s each on 16 vCPUs (AMD EPYC), summing to 32 s.", "Together these used 31 vCPU-minutes."]}}